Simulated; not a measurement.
{"formula": "BaBeS2", "space_group": "Ama2", "property": "effective masses", "method": {"name": "r²SCAN without spin–orbit coupling or phonons, as the bare bands' conductivity masses, averaged over each edge's carriers at 300 K", "program": "The DFT code and BoltzTraP2 26.3.1", "known_error": "In our tests against HSE06 with spin–orbit coupling, r²SCAN's mean masses were 8% off for the electrons of 12 semiconductors and 13% off for the holes of nine, which were mostly too light."}, "notes": ["A carrier's mass is the harmonic mean over directions.", "The distance to the next band is the least at one k-point, among the states within 0.1 eV of the edge.", "Coordinates of k are in the reciprocal axes of the conventional cell.", "The remaining notes are on the crystal's structure and ground state.", "The gap in r²SCAN is typically 20 to 30% too narrow, by our tests."], "structure": {"cell": {"a": 5.321, "b": 11.448, "c": 6.42}, "sites": [["Ba", "4b", 0.25, 0.1932, 0], ["Be", "4a", 0, 0, 0.3698], ["S", "4b", 0.25, 0.1133, 0.5291], ["S", "4b", 0.25, 0.4087, 0.6698]], "relaxed_in": "r²SCAN", "starting_structure": "a calculated one from the Alexandria database"}, "values": {"electron_mass_mₑ": 1.3, "electron_masses_by_direction_mₑ": {"along a": 0.66, "along b": 1.8, "along c": 3.3}, "electron_density_of_states_mass_mₑ": 2.5, "effective_density_of_conduction_states_at_300_K_per_cm3": 9.7e+19, "conduction_bottom_at": "near k = (0.37, 0, 0.04)", "distance_to_the_next_conduction_band_eV": 0.15, "hole_mass_mₑ": 1.0, "hole_masses_by_direction_mₑ": {"along b": 0.43, "along a": 3.2, "along c": 4.8}, "hole_density_of_states_mass_mₑ": 2.4, "effective_density_of_valence_states_at_300_K_per_cm3": 9.4e+19, "valence_top_at": "Γ", "distance_to_the_next_valence_band_eV": 0.36}, "ground_state": {"method": "r²SCAN", "program": "dft", "energy_above_hull_meV_per_atom": 80, "magnetic_order": "none"}, "run_times": {"this_property": ["r²SCAN single point with band energies, 3 runs (8 atoms, 48 k-points): from 9 s (bands at 2 k-points) to 28 s (bands at 74 k-points) on 4 vCPUs (Intel Xeon), summing to 60 s.", "r²SCAN single point with band energies, 4 runs (8 atoms, 48 k-points): from 8 s (bands at 252 k-points) to 13 s (bands at 278 k-points) on 16 vCPUs (Intel Xeon), summing to 41 s.", "BoltzTraP2, band interpolation and Boltzmann transport (8 atoms, 4 bands, 626 irreducible k-points): 25 s on 4 vCPUs (Intel Xeon).", "Together these used 17 vCPU-minutes."]}}